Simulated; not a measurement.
{"formula": "BeSiAsP", "space_group": "I2_12_12_1", "property": "band gap under pressure", "method": {"name": "r²SCAN, from cells of slightly less and more volume with the shape and atoms relaxed, at 0 K", "program": "dft", "known_error": "In our tests of r²SCAN on nine mostly stiff crystals without moments, the gap's dE/d ln V was on average 1.0 eV from the measured one and its dE/dP 7 meV per GPa, though a soft crystal's error per GPa can be many times that."}, "notes": ["The remaining notes are on the crystal's structure and ground state.", "The gap in r²SCAN is typically 20 to 30% too narrow, by our tests."], "structure": {"cell": {"a": 5.221, "b": 5.233, "c": 10.416}, "sites": [["Be", "4c", 0, 0.25, 0.119], ["Si", "4c", 0, 0.25, 0.6213], ["As", "4a", 0.7692, 0, 0.25], ["P", "4b", 0.25, 0.0107, 0]], "relaxed_in": "r²SCAN", "starting_structure": "a calculated one from the Open Quantum Materials Database"}, "values": {"gap_slope_with_pressure_meV_per_GPa": -30.0, "gap_slope_with_log_volume_eV": 2.74, "least_direct_gap_slope_with_log_volume_eV": 2.53, "hydrostatic_bulk_modulus_GPa": 91.4}, "ground_state": {"method": "r²SCAN", "program": "dft", "energy_above_hull_meV_per_atom": 8, "band_gap_eV": 1.16, "magnetic_order": "none"}, "notes_on_the_results": {"notes": ["With 2% less and more volume (steps of 0.02 in ln V), and the shape and atoms relaxed, the pressure changes by +1.90 and −1.75 GPa, which is a bulk modulus of 91.4 GPa. Each 1% of volume changes a by 0.33%, b by 0.34% and c by 0.32%.", "The r²SCAN gap changes by −56 meV when squeezed and by +54 meV when stretched, so dE/d ln V is 2.74 eV and dE/dP is −30.0 meV per GPa.", "The least direct gap changes by −52 meV when squeezed and by +50 meV when stretched, so its dE/d ln V is 2.53 eV and its dE/dP is −27.7 meV per GPa."]}, "run_times": {"this_property": ["r²SCAN relaxation in a fixed cell, 6 runs (8 atoms, 245 k-points): from 8 s (2 steps) to 14 s (5 steps) on 16 vCPUs (AMD EPYC), summing to 65 s.", "r²SCAN single point with band energies, 3 runs (8 atoms, 72 k-points, bands at 31 k-points): 9 s each on 4 vCPUs (AMD EPYC), summing to 27 s.", "Together these used 19 vCPU-minutes."]}}